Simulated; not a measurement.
{"formula": "HfNbIn2", "space_group": "P4/mmm", "property": "Bader charges", "method": {"name": "r²SCAN, with Bader's analysis of the density", "program": "our DFT code", "known_error": "In our tests on over 100 crystals, our DFT code's and VASP's mean charges of an element differed by 0.01 e in the median, and by about 0.3 e at most, in perchlorates, where our DFT code's match a calculation with all the electrons."}, "notes": ["A Bader charge is not an oxidation state: in a salt it's usually smaller, and in an alloy it also counts how the atoms share the space.", "Our own script averages the atoms' charges, and gives any maximum of the density on a bond between two like atoms of a non-metal or metalloid to those atoms.", "Electrons between the atoms, as in an electride, count as an atom's unless the density has a maximum there.", "The values leave out spin–orbit coupling."], "structure": {"cell": {"a": 4.245, "c": 4.508}, "sites": [["Hf", "1a", 0, 0, 0], ["Nb", "1c", 0.5, 0.5, 0], ["In", "2e", 0, 0.5, 0.5]], "relaxed_in": "r²SCAN", "starting_structure": "a calculated one from the Alexandria database"}, "values": {"mean_charges_e": {"Hf": 1.04, "Nb": 0.18, "In": -0.61}, "mean_basin_volumes_Å3": {"Hf": 16.7, "Nb": 19.8, "In": 22.4}}, "ground_state": {"method": "r²SCAN", "program": "our DFT code", "energy_above_hull_meV_per_atom": 30, "magnetic_order": "none"}, "run_times": {"this_property": ["Our DFT code, r²SCAN single point with Bader charges (4 atoms, 2,420 k-points): 22 s on 4 vCPUs (AMD EPYC)."]}}